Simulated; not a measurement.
{"formula": "Cs4KReO6", "space_group": "C2/m", "property": "relaxed structure and formation energy", "method": {"name": "r²SCAN", "program": "dft", "known_error": "On oxides and halides in our tests, it missed measured formation enthalpies by 0.07 eV per atom and volumes by 1% on average. Its competing phases and elements may have used any of our builds. Put on one zero, their energies agreed within 0.13 meV per atom in nine of ten, but about one magnetic run in fifty ended in another state."}, "notes": ["A learned potential took the relaxation's first steps, and DFT finished it. No distortion of lower symmetry was looked for, except any that an order of spins or orbitals brings, so the crystal may be unstable against one.", "The values with spin–orbit coupling rest on a further run, with no atom moved. All the others leave it out.", "The hull is built from a list of measured and predicted phases of these elements, in the same method. Most of those were relaxed by a learned potential and then loosely by DFT, which in a few left the potential's cell as it was.", "In our tests the cohesive energies of 22 transition metals missed by 0.4 eV per atom on average, and a compound carries its elements' errors in proportion.", "A label such as Cs1 counts that element's sites, in the structure's order.", "The formation energy is relative to bcc Cs, bcc K, hcp Re and O₂ molecules.", "Our list of phases has no other structure of this formula, so none was compared.", "The gap in r²SCAN is typically 20 to 30% too narrow, by our tests."], "structure": {"cell": {"a": 6.894, "b": 12.022, "c": 6.651, "beta": 114.14}, "sites": [["Cs", "4g", 0, 0.3332, 0], ["Cs", "4h", 0, 0.1665, 0.5], ["K", "2a", 0, 0, 0], ["Re", "2d", 0, 0.5, 0.5], ["O", "4i", 0.3393, 0, 0.6732], ["O", "8j", 0.1819, 0.3891, 0.6866]], "relaxed_in": "r²SCAN", "before_relaxation": {"source": "a calculated one from the Open Quantum Materials Database", "space_group": "C2/m", "cell": {"a": 6.801, "b": 12.103, "c": 6.594, "beta": 112.43}, "sites": [["Cs", "4g", 0, 0.3338, 0], ["Cs", "4h", 0, 0.1669, 0.5], ["K", "2a", 0, 0, 0], ["Re", "2d", 0, 0.5, 0.5], ["O", "4i", 0.3326, 0, 0.6793], ["O", "8j", 0.1833, 0.3887, 0.6868]]}}, "values": {"formation_energy_eV_per_atom": -1.768, "energy_above_hull_meV_per_atom": 14, "cohesive_energy_eV_per_atom": 4.11, "band_gap_eV": 2.63, "gap_is_direct": false, "least_direct_gap_eV": 2.7, "density_g_per_cm3": 5.63, "volume_Å3_per_atom": 20.96, "magnetic_order": "none", "formation_energy_with_spin_orbit_eV_per_atom": -1.762, "band_gap_with_spin_orbit_eV": 2.58, "least_direct_gap_with_spin_orbit_eV": 2.66, "dimensions_of_bonding": 3, "is_polar": false, "nearest_neighbours_Å": {"Re–O": 1.9, "K–O": 2.68, "Cs–O": 2.83}, "neighbours": {"Cs1": "6 O (2 at 2.83, 2 at 2.92 and 2 at 3.54 Å)", "Cs2": "6 O (2 at 2.93 and 4 at 3.00 Å)", "K": "4 O at 2.68 Å [KO₄, flat, with angles of 60, 120 and 180°]", "Re": "6 O at 1.90 Å [ReO₆ octahedron]", "O1": "1 Re at 1.90 Å and 4 Cs (2 at 2.83 and 2 at 2.93 Å)", "O2": "1 Re at 1.90 Å, 1 K at 2.68 Å and 4 Cs (1 at 2.92, 2 at 3.00 and 1 at 3.54 Å)"}, "shortest_distances_of_other_pairs_Å": {"Cs–Cs": 3.68, "K–Re": 3.68, "Cs–K": 3.88, "Cs–Re": 3.88}, "lowest_mixture_of_other_formulas": [{"formula": "Cs5ReO6", "space_group": "C2/m", "share_of_atoms": 0.8, "formation_energy_eV_per_atom": -1.765, "structure_is_by_analogy": true}, {"formula": "K5ReO6", "space_group": "C2/m", "share_of_atoms": 0.2, "formation_energy_eV_per_atom": -1.845, "structure_is_by_analogy": true}], "energy_above_that_mixture_meV_per_atom": 14}, "notes_on_the_results": {"notes": ["No moments survive from a start with parallel spins.", "The band gap is indirect, from a point near k = (0.15, 0, 0.26) to the zone-boundary point k = (0, 1, 0). The least direct gap lies at the zone-boundary point k = (0, 1, 0). Here k is in the reciprocal axes of the conventional cell."]}, "run_times": {"relaxation_and_ground_state": ["The learned potential PET-MAD, first guess at the structure, which DFT may not use (12 atoms): 12 s on 4 vCPUs (Intel Xeon).", "r²SCAN single point, 3 runs (12 atoms): from 8 s (3×3×3 k-mesh) to 28 s (180 k-points) on 4 vCPUs (Intel Xeon), summing to 53 s.", "r²SCAN relaxation (12 atoms, 36 k-points, 5 steps): 20 s on 4 vCPUs (Intel Xeon).", "r²SCAN single point with band energies (12 atoms, 36 k-points, bands at 98 k-points): 7 s on 16 vCPUs (AMD EPYC).", "r²SCAN single point with band energies, 2 runs (12 atoms, 36 k-points): 12 s (bands at 17 k-points) and 16 s (bands at 22 k-points) on 4 vCPUs (Intel Xeon).", "r²SCAN+SOC single point with band energies (12 atoms, 3×3×3 k-mesh, bands at 10 k-points): 8 s on 16 vCPUs (Intel Xeon).", "Together these used 12 vCPU-minutes."]}}